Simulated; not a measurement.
{"formula": "Zr3AuC", "space_group": "Cmcm", "property": "orbital make-up of the electronic states", "method": {"name": "r²SCAN, with Löwdin's projections of the states", "program": "our DFT code", "known_error": "In our tests on 61 crystals, our DFT code and VASP agreed within 0.05 eV on a centre and 1 point on a share nine times in ten, but another choice of orbitals often changes a share by 10 to 60% of itself, and typically moves a centre by 0.1 eV, or by 0.3 for an early metal's d and 0.7 for a metal's p."}, "notes": ["Our DFT code projects the states on free atoms' orbitals, made orthogonal by Löwdin's method, and our own script averages over energy, so counts and shares are approximate.", "A shell's centre is the mean energy of the middle 80% of its filled states, over all its element's atoms, and its marks are the means around their 10% and 90% points. Its count includes its share of the bonds, so a formally empty shell has one too.", "Energies are from the Fermi level, and states are counted down to −12 eV, or −17 for Zr 4d and C 2p. A shell may have gaps between its marks, so its centre is a mean and needn't be a level. Weight in a distant band can pull a mark far out, and the centre too.", "Densities of states are of both spins, and are converged to about 5%, except beside narrow peaks and in dips. Those at the Fermi level are averaged over about 0.1 eV, so beside a steep edge they take in its tail.", "The rest of the states lies in shells that aren't named, such as most elements' outer s, or in no orbital, as between the atoms. Most metals' empty p shells aren't projected on, so their neighbours' counts and shares take in part of that weight.", "These states are calculated without spin–orbit coupling, which would split Au 5d."], "values": {"filled_shells": {"Zr 4d": {"electrons_per_atom": 2.9, "centre_eV": -2.14, "lower_mark_eV": null, "upper_mark_eV": -0.4}, "Au 5d": {"electrons_per_atom": 9.5, "centre_eV": -5.34, "lower_mark_eV": -5.7, "upper_mark_eV": -4.4}, "C 2p": {"electrons_per_atom": 3.3, "centre_eV": -3.07, "lower_mark_eV": -4.3, "upper_mark_eV": -1.7}}, "states_at_the_fermi_level_per_eV_per_atom": 0.55, "mean_states_per_eV_per_atom_in_ranges_from_the_fermi_level": {"−1.5 to 0 eV": 0.8, "−0.3 to 0 eV": 0.55, "0 to 0.3 eV": 0.57, "0 to 1.5 eV": 0.63}, "shares_at_the_fermi_level_percent": {"Zr 4d": 78, "Au 5d": 4, "C 2p": 3, "the rest": 15}, "states_at_the_fermi_level_per_eV_per_atom_of_its_element": {"Zr 4d": 0.72, "Au 5d": 0.11, "C 2p": 0.078}}, "structure": {"cell": {"a": 3.395, "b": 11.755, "c": 9.096}, "sites": [["Zr", "4c", 0, 0.051, 0.25], ["Zr", "8f", 0, 0.3741, 0.0529], ["Au", "4c", 0, 0.7491, 0.25], ["C", "4a", 0, 0, 0]], "relaxed_in": "r²SCAN", "starting_structure": "a calculated one from the Open Quantum Materials Database"}, "ground_state": {"method": "r²SCAN", "program": "our DFT code", "energy_above_hull_meV_per_atom": 0, "magnetic_order": "none"}, "notes_on_the_results": {"notes": ["Part of Zr 4d lies far down, among the s bands, which pull its lower mark down to −6.2 eV, so that isn't given as a value.", "Within 1.5 eV of the Fermi level the density of states, per eV and atom and averaged over about 0.1 eV, is highest (1.09) at −1.05 eV. It stays above half of that from −1.58 to −0.18 eV, which reaches beyond those 1.5 eV. Within 1.5 eV of the Fermi level it is lowest (0.44) at the upper end of that range."]}, "run_times": {"this_property": ["Our DFT code, r²SCAN single point with density of states (10 atoms, 484 k-points, 3,200-point k-mesh for the density of states): 40 s on 16 vCPUs (AMD EPYC)."]}}